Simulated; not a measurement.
{"formula": "Ca2MgTaO6", "space_group": "P2_1/c", "property": "Bader charges", "method": {"name": "r²SCAN, with Bader's analysis of the density", "program": "our DFT code", "known_error": "In our tests on over 100 crystals, our DFT code's and VASP's mean charges of an element differed by 0.01 e in the median, and by about 0.3 e at most, in perchlorates, where our DFT code's match a calculation with all the electrons."}, "notes": ["Sites are numbered by element in the order of the structure's list, and are given only where an element's atoms differ by 0.05 e or more.", "A Bader charge is not an oxidation state: in a salt it's usually smaller, and in an alloy it also counts how the atoms share the space.", "Our own script averages the atoms' charges, and gives any maximum of the density on a bond between two like atoms of a non-metal or metalloid to those atoms.", "Electrons between the atoms, as in an electride, count as an atom's unless the density has a maximum there.", "The values leave out spin–orbit coupling.", "The remaining notes are on the crystal's structure and ground state.", "r²SCAN can give a metal moments that are too large, or that the real one lacks, and can choose the wrong order."], "caution": "The crystal's structure or ground state is in some doubt; see the notes after the results.", "values": {"mean_charges_e": {"Ca": 1.61, "Mg": 1.76, "Ta": 2.98, "O": -1.33}, "charges_of_unlike_sites_e": {"O1": -1.37, "O2": -1.3, "O3": -1.3}, "mean_basin_volumes_Å3": {"Ca": 11.6, "Mg": 4.5, "Ta": 8.8, "O": 13.9}}, "structure": {"cell": {"a": 5.457, "b": 5.648, "c": 9.403, "beta": 124.41}, "sites": [["Ca", "4e", 0.2273, 0.0546, 0.7449], ["Mg", "2a", 0, 0, 0], ["Ta", "2d", 0.5, 0, 0.5], ["O", "4e", 0.1626, 0.1997, 0.4522], ["O", "4e", 0.2493, 0.7154, 0.4467], ["O", "4e", 0.353, 0.0292, 0.2546]], "relaxed_in": "r²SCAN", "starting_structure": "a calculated one from the Alexandria database"}, "ground_state": {"method": "r²SCAN", "program": "our DFT code", "energy_above_hull_meV_per_atom": 105, "magnetic_order": "ferromagnetic"}, "notes_on_the_results": {"notes": ["The remaining notes are on the crystal's structure and ground state.", "The crystal's carriers and moments are those of holes in its anions' p bands. A functional without exact exchange spreads such holes too far, and so can a hybrid on the same symmetric structure. A real crystal would probably trap them, on single anions or in bonds between two, and not be a magnetic metal."]}, "run_times": {"this_property": ["Our DFT code, r²SCAN single point with Bader charges (20 atoms, 420 k-points, spin-polarised): 56 s on 16 vCPUs (AMD EPYC)."]}}